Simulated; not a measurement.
{"material": "amorphous SiO₂/largely crystalline HfO₂ with an oxide layer of 75% Nb and 25% Ge", "family": "dipole layers between amorphous silica and largely crystalline hafnia", "design": {"dopant": "Ge", "codopant": "Nb", "share": 75}, "added_cations_1e14_per_cm2": {"Ge": 1.81, "Nb": 5.44}, "method": "Learned potentials made this structure. NEP89 quenched the two films, and PET-MAD relaxed them, and then, with every mass set to 25 u, melted the middle of the stack at 5000 K, held it at 3200 K for 4.5 ps, cooled it to 1400 K in 9 ps and then to 100 K, and relaxed it. r²SCAN at 500 eV (PAW, Γ point, dipole correction) then relaxed it for up to 12 steps, towards 0.12 eV/Å. Atoms tagged 0 stayed where the potentials put them, and those tagged 2 moved as one body. The undoped stacks' and crystalline oxides' values were calculated beforehand in the DFT code, with the same PAW files. A threshold shift is the vacuum step of a blank, which is the same stack with a layer of HfO₂, less this stack's.", "check_against_measurements": "This method missed its check: for six elements, differences between mean shifts were 0.32 V off, where 0.25 was allowed and predicting no change gives 0.44. That supports a large change's direction, and not its size. The other quantities are unchecked. No measured shift was compared for Ge. No measured shift was compared for Nb.", "limits": "There is no silicon channel, gate metal or fixed charge, and the layer was put at the interface by hand. The potentials have no explicit long-range electrostatics. PET-MAD's energies favour large dipoles more than r²SCAN's do, so it probably exaggerates differences between layers. The slab's free faces can set its gap. The melt's height is fixed by an assumed volume for each oxide, which the added thickness mostly repeats.", "note": "This is one small glass. Its step scatters from glass to glass by 0.6 to 1.2 V, depending on the layer, so only the mean of many is a prediction. A state's shares are as the DFT code divides it among the atoms, and another division would give other shares.", "zero_of_the_shifts": "The blank only adds HfO₂ to HfO₂, which should shift nothing, yet its vacuum step lies 0.26 ± 0.05 V from that of the stack with no layer, for an unknown cause. So the zero of these shifts is unsure by about that much, and those from the blank were mostly more negative than the measured ones. This layer's mean shift is negative from the blank and positive from the stack with no layer, so the calculation doesn't show which way it moves a threshold.", "threshold_shift_of_all_cells_V": {"mean": -0.16, "standard_error": 0.061, "cells": 126, "mean_from_the_stack_with_no_layer": 0.1}, "r2SCAN": {"vacuum_step_hafnia_less_silica_eV": -1.681, "slab_gap_eV": 2.969, "highest_filled_state_shares": {"O": 0.95, "Si": 0.0, "Hf": 0.01, "Ge": 0.02, "Nb": 0.01}, "lowest_empty_state_shares": {"O": 0.3, "Si": 0.0, "Hf": 0.05, "Ge": 0.0, "Nb": 0.64}, "threshold_shift_V": 0.059, "largest_force_left_eV_per_angstrom": 0.104, "dopants": {"Ge": {"effective_coordination_number": 3.98, "oxygen_bond_angstrom": 1.76, "share_of_its_oxygens_on_Si": 0.29, "share_of_its_oxygens_on_Hf": 0.43}, "Nb": {"effective_coordination_number": 5.04, "oxygen_bond_angstrom": 1.958, "share_of_its_oxygens_on_Si": 0.1, "share_of_its_oxygens_on_Hf": 0.79}}, "Si_O_Si_bridges": 44, "oxygens_on_one_Si": 8, "O_O_bonds": 0}, "structure_from_the_learned_potentials": {"cell_angstrom": [10.5, 10.5, 29.0], "elements": "O Si O Si O O O Si Si Si Si O O O O O O O Si O O O O O O O O Si Si O O O Si Si Si Si O O O O O Si O Si Si O O Si O O O Si Si Si O O Si O O O O O O O O O O Si Si O O Si O O O O Hf O Hf O Hf O O O O O O O Hf O O O O Hf O Hf Hf Hf Hf Hf O O O O O O O O Hf Hf O O O O O O O O Hf Hf O O Hf O Hf O O Hf O Hf O Hf O O Hf O Hf O Hf Hf O Hf O O O O Ge O O Nb O O O Ge Nb O O Nb O O O Nb O Nb O O O Nb O O O", "tags": "111000110111011110001100110111010010110011110001111000000001000001000001122112111111121221121221221122221211112111222112122222222112112122121122111111111111111111111111111", "positions_angstrom": [[7.34, 5.369, 12.402], [1.333, 10.106, 11.528], [6.213, 2.331, 9.636], [8.991, 2.382, 6.131], [5.299, 9.043, 7.031], [9.316, 6.219, 5.045], [1.062, 0.715, 16.061], [9.597, 1.887, 11.145], [4.609, 7.704, 7.613], [0.439, 4.647, 10.061], [5.084, 2.524, 10.803], [2.058, 10.452, 10.142], [9.418, 9.768, 7.393], [0.063, 0.607, 11.443], [7.214, 5.341, 9.674], [3.143, 7.442, 11.44], [3.874, 5.485, 9.493], [3.86, 3.095, 7.919], [1.38, 1.75, 6.49], [6.755, 5.609, 5.038], [1.021, 4.277, 14.709], [4.502, 7.913, 9.196], [10.026, 8.776, 5.044], [5.055, 3.831, 5.779], [5.368, 4.073, 11.202], [8.612, 1.443, 9.92], [8.08, 2.36, 7.485], [4.184, 6.858, 10.369], [8.34, 6.46, 13.096], [9.16, 7.075, 11.814], [10.437, 7.407, 7.243], [8.811, 2.029, 12.597], [5.292, 5.45, 5.711], [2.692, 6.386, 6.062], [2.797, 1.048, 9.218], [8.342, 5.941, 8.671], [5.539, 6.648, 11.193], [9.751, 5.344, 9.214], [0.071, 2.704, 6.404], [8.96, 0.892, 5.427], [1.752, 4.108, 9.286], [9.594, 1.696, 13.987], [10.328, 3.311, 10.812], [0.02, 7.396, 11.028], [9.948, 10.167, 5.895], [8.339, 5.241, 7.23], [8.464, 3.611, 5.212], [7.418, 1.618, 8.808], [9.195, 0.202, 14.639], [0.797, 8.578, 11.817], [5.23, 1.736, 12.212], [4.161, 2.634, 6.397], [5.199, 0.071, 7.545], [8.218, 5.172, 5.611], [0.951, 0.298, 5.892], [2.693, 2.35, 5.725], [10.4, 7.28, 5.612], [2.547, 5.174, 7.155], [3.906, 0.121, 8.524], [10.333, 8.296, 9.66], [8.208, 7.57, 8.512], [5.4, 6.366, 7.078], [3.919, 6.022, 5.028], [6.625, 0.3, 8.253], [1.715, 1.569, 8.054], [3.589, 2.114, 10.22], [4.995, 1.237, 6.419], [9.597, 8.398, 8.243], [3.162, 4.442, 8.483], [3.12, 7.67, 6.956], [1.366, 6.71, 5.211], [6.414, 5.304, 11.095], [9.149, 5.522, 14.12], [1.946, 9.765, 23.968], [1.947, 6.267, 23.972], [8.39, 9.872, 19.489], [4.374, 4.405, 19.869], [1.944, 2.764, 23.968], [6.74, 9.435, 18.374], [0.019, 6.265, 20.18], [4.417, 1.041, 19.73], [3.171, 1.313, 18.057], [0.67, 1.168, 18.457], [4.858, 6.318, 20.19], [8.372, 6.354, 16.521], [4.351, 4.517, 21.958], [3.015, 4.622, 18.4], [9.601, 4.522, 21.957], [3.097, 8.015, 23.543], [5.514, 9.69, 20.237], [0.359, 9.834, 20.379], [9.604, 8.015, 21.959], [0.684, 1.744, 13.622], [3.093, 1.015, 23.541], [6.872, 1.018, 22.155], [9.581, 0.973, 19.827], [0.511, 9.765, 22.438], [5.762, 6.266, 22.443], [3.874, 8.18, 19.873], [4.178, 4.443, 16.618], [9.598, 1.021, 21.956], [1.626, 4.517, 22.154], [9.637, 9.769, 23.906], [9.635, 2.769, 23.908], [6.031, 0.996, 18.353], [9.639, 6.267, 23.914], [7.285, 7.518, 18.625], [5.905, 8.909, 16.066], [10.42, 8.184, 19.442], [9.673, 4.423, 19.829], [6.876, 4.518, 22.152], [2.82, 8.896, 16.45], [0.032, 9.363, 17.662], [6.342, 0.561, 14.383], [4.347, 1.016, 21.958], [7.198, 6.266, 23.971], [4.388, 9.768, 23.916], [0.447, 2.818, 20.322], [2.033, 10.052, 17.929], [8.343, 1.017, 23.54], [1.887, 8.05, 19.025], [4.388, 6.264, 23.911], [8.347, 8.016, 23.542], [1.631, 8.016, 22.152], [3.094, 4.514, 23.542], [7.195, 2.769, 23.969], [6.878, 8.015, 22.154], [5.758, 2.768, 22.442], [7.197, 9.765, 23.969], [7.139, 2.772, 18.497], [5.258, 3.216, 15.404], [5.759, 9.766, 22.443], [7.866, 3.982, 16.998], [5.55, 4.166, 18.148], [0.508, 2.767, 22.439], [8.163, 9.694, 16.705], [8.345, 4.517, 23.542], [1.622, 1.016, 22.151], [7.418, 9.452, 14.851], [0.51, 6.268, 22.442], [5.632, 2.78, 20.276], [9.534, 4.69, 15.863], [4.353, 8.022, 21.961], [4.385, 2.766, 23.91], [4.108, 8.112, 14.15], [0.221, 3.942, 18.094], [2.737, 8.174, 12.999], [3.02, 10.063, 19.794], [0.852, 5.984, 10.944], [4.306, 7.897, 16.042], [3.517, 1.004, 14.917], [3.039, 2.759, 20.058], [7.819, 4.97, 19.295], [1.54, 5.949, 15.09], [9.795, 0.427, 16.663], [5.411, 6.213, 16.668], [8.395, 2.628, 20.042], [4.961, 1.827, 14.143], [8.762, 1.503, 17.822], [9.43, 2.597, 15.316], [3.206, 6.03, 15.728], [7.105, 5.892, 17.692], [3.268, 3.128, 13.667], [2.03, 2.416, 14.764], [0.391, 6.173, 16.344], [1.551, 7.117, 13.787], [2.477, 9.937, 12.721], [1.816, 2.859, 18.545], [2.48, 3.174, 16.533], [7.695, 7.783, 13.82], [4.723, 8.426, 18.134]]}, "structure_after_r2SCAN": {"cell_angstrom": [10.5, 10.5, 29.0], "elements": "O Si O Si O O O Si Si Si Si O O O O O O O Si O O O O O O O O Si Si O O O Si Si Si Si O O O O O Si O Si Si O O Si O O O Si Si Si O O Si O O O O O O O O O O Si Si O O Si O O O O Hf O Hf O Hf O O O O O O O Hf O O O O Hf O Hf Hf Hf Hf Hf O O O O O O O O Hf Hf O O O O O O O O Hf Hf O O Hf O Hf O O Hf O Hf O Hf O O Hf O Hf O Hf Hf O Hf O O O O Ge O O Nb O O O Ge Nb O O Nb O O O Nb O Nb O O O Nb O O O", "tags": "111000110111011110001100110111010010110011110001111000000001000001000001122112111111121221121221221122221211112111222112122222222112112122121122111111111111111111111111111", "positions_angstrom": [[7.37, 5.382, 12.418], [1.304, 10.119, 11.51], [6.181, 2.411, 9.5], [8.991, 2.382, 6.131], [5.299, 9.043, 7.031], [9.316, 6.219, 5.045], [1.412, 0.814, 15.753], [9.604, 1.924, 11.083], [4.609, 7.704, 7.613], [0.461, 4.676, 10.028], [5.117, 2.524, 10.727], [2.037, 10.479, 10.133], [9.418, 9.768, 7.393], [0.019, 0.61, 11.411], [7.225, 5.347, 9.688], [3.162, 7.538, 11.367], [3.886, 5.478, 9.495], [3.86, 3.095, 7.919], [1.38, 1.75, 6.49], [6.755, 5.609, 5.038], [1.364, 4.372, 14.576], [4.562, 7.901, 9.192], [10.026, 8.776, 5.044], [5.055, 3.831, 5.779], [5.418, 4.043, 11.219], [8.559, 1.468, 9.925], [8.08, 2.36, 7.485], [4.205, 6.855, 10.356], [8.478, 6.446, 12.974], [9.164, 7.024, 11.609], [10.437, 7.407, 7.243], [8.928, 2.154, 12.571], [5.292, 5.45, 5.711], [2.692, 6.386, 6.062], [2.8, 1.056, 9.213], [8.342, 5.941, 8.671], [5.524, 6.618, 11.224], [9.775, 5.38, 9.19], [0.071, 2.704, 6.404], [8.96, 0.892, 5.427], [1.761, 4.103, 9.267], [9.891, 1.801, 13.83], [10.341, 3.326, 10.725], [0.075, 7.417, 10.964], [9.948, 10.167, 5.895], [8.339, 5.241, 7.23], [8.464, 3.611, 5.212], [7.402, 1.632, 8.781], [9.57, 0.27, 14.426], [0.744, 8.614, 11.816], [5.407, 1.631, 12.039], [4.161, 2.634, 6.397], [5.199, 0.071, 7.545], [8.218, 5.172, 5.611], [0.951, 0.298, 5.892], [2.693, 2.35, 5.725], [10.4, 7.28, 5.612], [2.547, 5.174, 7.155], [3.906, 0.121, 8.524], [10.406, 8.327, 9.61], [8.208, 7.57, 8.512], [5.4, 6.366, 7.078], [3.919, 6.022, 5.028], [6.625, 0.3, 8.253], [1.715, 1.569, 8.054], [3.598, 2.127, 10.209], [4.995, 1.237, 6.419], [9.597, 8.398, 8.243], [3.162, 4.442, 8.483], [3.12, 7.67, 6.956], [1.366, 6.71, 5.211], [6.434, 5.299, 11.113], [9.418, 5.518, 13.892], [2.5, 9.886, 23.707], [2.501, 6.389, 23.711], [8.923, 9.87, 19.288], [4.843, 4.505, 19.611], [2.498, 2.886, 23.708], [7.203, 9.517, 18.167], [0.489, 6.375, 19.932], [4.893, 1.146, 19.492], [3.596, 1.373, 17.852], [1.107, 1.261, 18.187], [5.327, 6.421, 19.898], [8.677, 6.438, 16.24], [4.905, 4.639, 21.698], [3.432, 4.712, 18.187], [10.154, 4.644, 21.696], [3.651, 8.137, 23.283], [6.028, 9.797, 20.002], [0.888, 9.972, 20.114], [10.158, 8.136, 21.698], [0.95, 1.938, 13.366], [3.647, 1.137, 23.28], [7.426, 1.139, 21.894], [10.06, 1.056, 19.58], [1.065, 9.887, 22.178], [6.316, 6.388, 22.182], [4.329, 8.272, 19.648], [4.568, 4.542, 16.375], [10.151, 1.143, 21.695], [2.18, 4.639, 21.893], [10.191, 9.891, 23.646], [10.189, 2.891, 23.647], [6.491, 1.084, 18.129], [10.193, 6.388, 23.653], [7.711, 7.594, 18.403], [6.26, 9.008, 15.798], [10.795, 8.303, 19.263], [10.155, 4.531, 19.568], [7.43, 4.64, 21.892], [3.199, 8.984, 16.306], [0.452, 9.441, 17.461], [6.709, 0.649, 14.197], [4.901, 1.138, 21.697], [7.752, 6.388, 23.71], [4.942, 9.889, 23.655], [0.985, 2.941, 20.061], [2.454, 10.113, 17.818], [8.897, 1.139, 23.279], [2.327, 8.165, 18.848], [4.942, 6.386, 23.651], [8.901, 8.137, 23.282], [2.185, 8.138, 21.892], [3.647, 4.636, 23.282], [7.749, 2.89, 23.709], [7.432, 8.137, 21.893], [6.312, 2.89, 22.181], [7.751, 9.887, 23.708], [7.604, 2.861, 18.291], [5.605, 3.334, 15.146], [6.313, 9.887, 22.182], [8.25, 4.06, 16.774], [5.971, 4.247, 17.888], [1.062, 2.889, 22.178], [8.557, 9.745, 16.485], [8.899, 4.639, 23.281], [2.176, 1.138, 21.891], [7.796, 9.541, 14.636], [1.064, 6.389, 22.182], [6.148, 2.9, 20.023], [9.875, 4.754, 15.652], [4.907, 8.144, 21.7], [4.939, 2.888, 23.65], [4.373, 8.237, 13.957], [0.649, 4.0, 17.846], [2.918, 8.292, 12.942], [3.517, 10.163, 19.635], [0.92, 6.008, 10.897], [4.68, 8.005, 15.838], [3.869, 1.073, 14.756], [3.544, 2.847, 19.828], [8.292, 5.056, 19.042], [1.865, 6.041, 14.992], [10.212, 0.481, 16.433], [5.765, 6.321, 16.462], [8.918, 2.736, 19.806], [5.297, 1.877, 13.964], [9.169, 1.532, 17.622], [9.791, 2.64, 15.197], [3.552, 6.124, 15.539], [7.48, 5.974, 17.466], [3.574, 3.156, 13.439], [2.345, 2.483, 14.551], [0.691, 6.244, 16.226], [1.756, 7.265, 13.762], [2.478, 10.001, 12.68], [2.281, 2.946, 18.314], [2.892, 3.233, 16.318], [7.941, 7.806, 13.703], [5.173, 8.568, 17.92]]}, "run_times": ["melt and quench of 2 cells with the learned potential PET-MAD, 64 runs (171 atoms): 3,231 to 6,951 s each on 4 vCPUs (AMD EPYC).", "r²SCAN relaxation, 127 runs (171 atoms): 97 to 907 s each on 16 vCPUs (AMD EPYC, Intel Xeon).", "HSE06 single point, 4 runs (171 atoms): 388 to 1,281 s each on 16 vCPUs (AMD EPYC, Intel Xeon)."]}